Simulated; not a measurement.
{"material": "amorphous Si₆₃Al₃₂Ca₅ oxide", "nominal_atomic_percent": {"Al": 11.47, "Ca": 1.79, "O": 64.16, "Si": 22.58}, "how_its_cells_were_made": "The learned potential PET-MAD-S 1.6 cooled 6 melts of about 101 atoms (starting temperature 3800 to 4300 K) at 83 to 95 K/ps, with its pressure corrected to DFT's, to 45% of their starting temperature, and then to 300 K in a few ps. VASP, in r²SCAN+rVV10 without spin, then relaxed each glass's atoms and volume at 0 K. Springs kept the hot anions from pairing. So fast a quench leaves more disorder than a real glass has, and the composition may really crystallise or unmix.", "cell": "Number 4 of 6. One cell's values scatter about the glass's.", "atoms_in_the_cell": {"Al": 10, "Ca": 2, "O": 63, "Si": 23}, "structure": {"method": "A learned potential's quench, last relaxed in r²SCAN+rVV10 by our DFT code.", "cubic_cell_side_angstrom": 11.353, "positions_angstrom": {"Al": [[4.52, 10.49, 6.84], [10.24, 10.21, 7.47], [10.56, 4.86, 6.67], [1.53, 3.42, 0.17], [4.65, 4.58, 4.76], [2.68, 0.33, 3.09], [6.53, 2.4, 8.52], [4.9, 5.32, 2.09], [9.8, 2.77, 0.4], [8.49, 7.27, 10.58]], "Ca": [[7.46, 9.9, 8.98], [10.99, 0.27, 2.67]], "O": [[7.11, 1.02, 9.46], [8.31, 9.38, 2.36], [9.34, 4.46, 9.77], [1.64, 3.73, 4.42], [4.45, 6.5, 0.97], [5.72, 4.13, 1.21], [7.99, 8.83, 11.18], [8.52, 10.35, 6.89], [5.74, 8.57, 2.67], [7.72, 4.77, 5.43], [2.91, 10.41, 6.11], [3.23, 1.95, 3.18], [10.04, 6.62, 11.1], [10.19, 1.36, 10.9], [7.18, 2.4, 6.75], [10.04, 10.38, 0.64], [10.48, 8.51, 7.45], [2.23, 7.05, 10.91], [9.81, 2.39, 2.15], [10.68, 5.0, 4.91], [4.97, 2.29, 7.78], [4.26, 8.52, 10.46], [3.58, 8.04, 4.06], [1.61, 3.6, 1.86], [7.22, 2.27, 2.47], [4.14, 10.43, 8.54], [3.71, 4.54, 3.2], [2.55, 4.48, 10.67], [1.52, 6.44, 4.19], [5.75, 10.53, 10.58], [1.61, 0.17, 1.64], [3.96, 10.54, 3.17], [7.72, 11.35, 0.56], [5.88, 5.45, 3.71], [7.23, 9.53, 4.61], [8.11, 7.83, 6.38], [3.78, 5.24, 6.07], [5.8, 1.72, 0.29], [0.2, 10.87, 6.54], [6.05, 9.47, 6.99], [0.75, 10.86, 10.55], [11.09, 4.0, 0.08], [9.74, 6.02, 7.54], [8.35, 4.57, 2.95], [3.25, 8.66, 1.53], [6.8, 3.88, 9.28], [1.32, 0.14, 4.23], [5.29, 0.45, 5.96], [0.5, 5.58, 9.48], [9.83, 10.66, 9.2], [1.14, 9.02, 4.79], [8.72, 2.46, 4.59], [1.8, 1.84, 10.97], [8.39, 7.78, 8.92], [2.88, 5.96, 8.51], [7.81, 7.09, 3.63], [2.48, 7.45, 6.4], [9.61, 3.42, 6.89], [7.42, 5.93, 10.9], [1.16, 5.17, 6.55], [8.01, 3.32, 0.22], [3.29, 10.97, 11.02], [5.24, 3.02, 5.11]], "Si": [[2.53, 3.37, 3.1], [7.8, 4.52, 10.31], [8.47, 9.93, 0.86], [5.48, 1.99, 6.28], [10.6, 5.28, 10.44], [1.89, 0.31, 0.02], [2.08, 5.78, 9.91], [7.45, 9.32, 6.19], [0.91, 5.09, 4.83], [4.15, 8.99, 2.86], [1.41, 10.49, 5.55], [8.33, 3.3, 5.95], [4.25, 10.09, 10.07], [2.18, 7.79, 4.84], [10.53, 11.18, 10.56], [2.64, 5.94, 6.94], [3.56, 7.65, 0.3], [7.23, 8.59, 3.32], [6.6, 2.86, 1.11], [7.52, 5.53, 3.98], [6.56, 0.53, 10.91], [8.57, 2.95, 3.07], [9.23, 7.52, 7.55]]}}, "density": {"method": "The volume that VASP's r²SCAN+rVV10 gave after the learned potential's quench.", "known_error": "It was 4% from the measured density (root mean square) in 45 oxide glasses and dense films.", "g_per_cm3": 2.27}, "thermal_conductivity": {"method": "Calculated by the harmonic theory of Allen and Feldman, in r²SCAN+rVV10 without spin, by our plane-wave PAW DFT code. That relaxed the cell's atoms again at its volume, to 0.003 eV/Å, and found its force constants by perturbation theory, at 500 eV and Γ. They were interpolated to 4×4×4 wavevectors, with the long-ranged forces of the Born charges. A mode's diffusivity sums its couplings to the others by the heat flux, and we gave that sum's delta function a Gaussian's standard deviation of 1.5 meV, which is four spacings of the lower half of the modes. The modes have Bose–Einstein statistics, and the structure is frozen at every temperature. Anharmonicity, the long free paths of sound waves, any electrons' heat and a film's interfaces are left out.", "known_error": "It usually reads low, and it failed its check on films. For about 55 bulk oxide glasses at room temperature, it gave a median 0.8 of the measured value, and 0.65 to 1.1 for eight in ten. About a quarter of those were measured as diffusivities, which we multiplied by our own heat capacities. For 19 oxide and nitride films the median was 0.8 too, but that range was 0.5 to 1.6, and it predicted the changes between one laboratory's films no better than assuming none. In–Zn and In–Ga–Zn oxides read 0.45 to 0.75, and no oxide of Hf or Zr could be checked. Other temperatures are nearly unchecked, and the cold values can be much lower still, as Si₃N₄'s was at 100 K.", "at_300_k_w_per_m_k": 0.84, "along_x_y_and_z_at_300_k_w_per_m_k": [0.732, 0.863, 0.925], "by_temperature_w_per_m_k": {"100 K": 0.425, "150 K": 0.587, "200 K": 0.699, "250 K": 0.78, "300 K": 0.84, "400 K": 0.922, "500 K": 0.974, "600 K": 1.01}}, "dielectric_response": {"method": "Perturbation theory in r²SCAN+rVV10 by our DFT code, on a shifted 2×2×2 mesh, with the ions' part from the harmonic modes at Γ. One soft mode can dominate that part in a cell.", "known_error": "These weren't themselves checked against measurements. In 356 oxide cells both constants were a median 2% above those of a method in VASP, whose static constant erred by about 25% against measured oxides. That one was 1.6 to 1.8 times too high for five of nine films with much La or Zr, and only 0.4 to 0.6 of the four highest measured constants, those of Nb₂O₅, SrTa₂O₆, LaLuO₃ and a bismuth borate.", "electronic_dielectric_constant": 2.21, "static_dielectric_constant": 4.74, "mean_born_charges_e": {"Al": 2.64, "Ca": 2.28, "O": -1.61, "Si": 3.08}}, "run_times": ["r²SCAN+rVV10 relaxation, perturbation theory with a field and Allen–Feldman sums in our DFT code (98 atoms): 486 s on 16 vCPUs (AMD EPYC)."]}